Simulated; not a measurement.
{"formula": "Cu2GaCrO4", "space_group": "P-3m1", "property": "magnetic ground state among collinear orders", "method": {"name": "r²SCAN+U (U = 1 eV on Cr)", "program": "dft", "known_error": "On oxides and halides with a U in our tests, it told rightly whether a magnet has a net moment or is an antiferromagnet in 158 of 184, missed measured ordered moments by 0.3 μB on average, and gave an order to 10 of 11 that really have none. Its competing phases and elements may have used one too. Put on one zero, their energies agreed within 0.13 meV per atom in nine of ten, but about one magnetic run in fifty ended in another state."}, "notes": ["The moments are spins alone, and a site's is that within a sphere whose radius is about 0.4 of its atom's shortest bond.", "In our tests on oxides, the gap in r²SCAN with a U missed measured ones by 0.5 eV on average, and was about as often too wide as too narrow.", "The nearest spins form triangles, whose three spins can't all be opposed. So a non-collinear order, which this search leaves out, may be lower."], "caution": "Some of these results are doubtful; see the notes after them.", "values": {"magnetic_order": "antiferromagnetic", "kind_of_order_is_decided_in_this_method": true, "net_moment_μB_per_formula_unit": 0.0, "site_moments_μB": {"Cr": [2.44, -2.44]}, "list_of_orders": [{"order": "the ground state's order (spins opposed in 2/3 of the Cr–Cr pairs at 2.98 Å, 1/3 at 5.16 Å and all at 11.39 Å)", "energy_meV_per_magnetic_atom": -3.5}, {"order": "spins opposed in 2/3 of the Cr–Cr pairs at 2.98 Å, 1/3 at 5.16 Å and none at 11.39 Å", "energy_meV_per_magnetic_atom": -3.5}, {"order": "spins opposed in 2/3 of the Cr–Cr pairs at 2.98 Å, 1/3 at 5.16 Å and half at 11.39 Å", "energy_meV_per_magnetic_atom": -3.5}, {"order": "spins opposed in 2/3 of the Cr–Cr pairs at 2.98 Å, 2/3 at 5.16 Å and none at 11.39 Å", "energy_meV_per_magnetic_atom": -2.3}, {"order": "parallel spins", "energy_meV_per_magnetic_atom": 0}]}, "structure": {"cell": {"a": 2.969, "c": 11.415}, "sites": [["Cu", "2d", "1/3", "2/3", 0.2505], ["Ga", "1a", 0, 0, 0], ["Cr", "1b", 0, 0, 0.5], ["O", "2d", "1/3", "2/3", 0.0883], ["O", "2d", "1/3", "2/3", 0.4112]], "relaxed_in": "r²SCAN+U (U = 1 eV on Cr)", "starting_structure": "a calculated one from the Open Quantum Materials Database"}, "ground_state": {"method": "r²SCAN+U", "program": "dft", "energy_above_hull_meV_per_atom": 0}, "notes_on_the_results": {"notes": ["By their coarse meshes of k-points, the list's energies can be several meV off.", "Spins are opposed in 2/3 of the Cr–Cr pairs at 2.97 Å.", "This is the lowest state found from nine collinear starts. The list's distances and energies, per Cr, are from rougher runs with fewer k-points, on the structure relaxed from parallel spins. With the two compared states relaxed and with the full k-points, this state lies 7.2 meV per Cr below parallel spins. The list leaves out further states, from −2.2 up.", "In its magnetic order, a distortion shifts atoms by up to 0.01 Å, which is averaged out in the structure that is given."]}}